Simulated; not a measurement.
{"formula": "Y3MgPt8", "space_group": "R3m", "property": "relaxed structure and formation energy", "method": {"name": "r²SCAN", "program": "our DFT code", "known_error": "On alloys and other crystals with few anions or none in our tests, it missed measured formation enthalpies by 0.05 eV per atom and volumes by 1.5% on average. Its competing phases and elements may have used any of our builds. Put on one zero, their energies agreed within 0.13 meV per atom in nine of ten, but about one magnetic run in fifty ended in another state."}, "notes": ["A learned potential took the relaxation's first steps, and DFT finished it. No distortion of lower symmetry was looked for, except any that an order of spins or orbitals brings, so the crystal may be unstable against one.", "The values with spin–orbit coupling rest on a further run, with no atom moved. All the others leave it out. In our tests on six compounds, our DFT code and VASP differed by 0.01 eV per atom on average in the coupling's effect on the formation energy.", "The hull is built from a list of measured and predicted phases of these elements, in the same method. Most of those were relaxed by a learned potential and then loosely by DFT, which in a few left the potential's cell as it was.", "In our tests the cohesive energies of 22 transition metals missed by 0.4 eV per atom on average, and a compound carries its elements' errors in proportion.", "The states at the Fermi level are averaged over about 0.1 eV.", "A label such as Y1 counts that element's sites, in the structure's order.", "The formation energy is relative to hcp Y (ferromagnetic in r²SCAN, unlike the real metal; the moments lower that metal by about 40 meV per Y atom), hcp Mg and fcc Pt.", "Our list of phases has no other structure of this formula, so none was compared."], "values": {"formation_energy_eV_per_atom": -1.074, "energy_above_hull_meV_per_atom": 38, "cohesive_energy_eV_per_atom": 6.03, "band_gap_eV": 0.0, "states_at_fermi_level_per_eV_per_atom": 0.42, "unenhanced_sommerfeld_coefficient_mJ_per_K2_per_mol_of_atoms": 1.0, "density_g_per_cm3": 14.0, "volume_Å3_per_atom": 18.31, "magnetic_order": "none", "formation_energy_with_spin_orbit_eV_per_atom": -1.058, "band_gap_with_spin_orbit_eV": 0.0, "states_at_fermi_level_with_spin_orbit_per_eV_per_atom": 0.46, "dimensions_of_bonding": 3, "is_polar": true, "nearest_neighbours_Å": {"Pt–Pt": 2.67, "Mg–Pt": 3.02, "Y–Pt": 3.05}, "neighbours": {"Y1": "12 Pt (3 at 3.05, 3 at 3.13 and 6 at 3.22 Å), 3 Mg at 3.21 Å and 1 Y at 3.36 Å", "Y2": "12 Pt (6 at 3.12, 3 at 3.16 and 3 at 3.20 Å) and 4 Y (1 at 3.36 and 3 at 3.38 Å)", "Y3": "12 Pt (6 at 3.06, 3 at 3.19 and 3 at 3.32 Å), 1 Mg at 3.26 Å and 3 Y at 3.38 Å", "Mg": "12 Pt (3 at 3.02, 3 at 3.13 and 6 at 3.24 Å) and 4 Y (3 at 3.21 and 1 at 3.26 Å)", "Pt1": "6 Pt (3 at 2.67 and 3 at 2.70 Å), 3 Mg at 3.13 Å and 3 Y at 3.13 Å [icosahedron]", "Pt2": "6 Pt (3 at 2.68 and 3 at 2.69 Å) and 6 Y (3 at 3.16 and 3 at 3.19 Å) [icosahedron]", "Pt3": "6 Pt (1 at 2.68, 4 at 2.69 and 1 at 2.70 Å), 1 Mg at 3.02 Å and 5 Y (2 at 3.12, 2 at 3.22 and 1 at 3.32 Å) [icosahedron]", "Pt4": "6 Pt (3 at 2.67, 1 at 2.69 and 2 at 2.70 Å), 4 Y (1 at 3.05, 2 at 3.06 and 1 at 3.20 Å) and 2 Mg at 3.24 Å [icosahedron]"}, "lowest_mixture_of_other_formulas": [{"formula": "YPt2", "space_group": "Cmcm", "share_of_atoms": 0.5, "formation_energy_eV_per_atom": -1.216, "structure_is_from": "our own calculations"}, {"formula": "YPt3", "space_group": "Pm-3m", "share_of_atoms": 0.333, "formation_energy_eV_per_atom": -1.057, "structure_is_from": "the Materials Project"}, {"formula": "MgPt", "space_group": "P4/mmm", "share_of_atoms": 0.167, "formation_energy_eV_per_atom": -0.912, "structure_is_by_analogy": true}], "energy_above_that_mixture_meV_per_atom": 38}, "structure": {"cell": {"a": 5.376, "c": 26.332}, "sites": [["Y", "3a", 0, 0, 0], ["Y", "3a", 0, 0, 0.1275], ["Y", "3a", 0, 0, 0.512], ["Mg", "3a", 0, 0, 0.6356], ["Pt", "3a", 0, 0, 0.3168], ["Pt", "3a", 0, 0, 0.8171], ["Pt", "9b", 0.1668, 0.8332, 0.4006], ["Pt", "9b", 0.1676, 0.8324, 0.9005]], "relaxed_in": "r²SCAN", "before_relaxation": {"source": "a calculated one from the Alexandria database", "space_group": "R3m", "cell": {"a": 5.416, "c": 26.51}, "sites": [["Y", "3a", 0, 0, 0], ["Y", "3a", 0, 0, 0.1277], ["Y", "3a", 0, 0, 0.5115], ["Mg", "3a", 0, 0, 0.6348], ["Pt", "3a", 0, 0, 0.3169], ["Pt", "3a", 0, 0, 0.8171], ["Pt", "9b", 0.1668, 0.8332, 0.4007], ["Pt", "9b", 0.1677, 0.8323, 0.9005]]}}, "notes_on_the_results": {"notes": ["The YPt₂ in the mixture lies 45 meV per atom below a measured form, which is in space group Fd-3m (COD 2310882).", "The relaxed crystal is itself among the listed phases, one from Alexandria.", "No lower state came from starting with parallel spins."]}, "run_times": {"relaxation_and_ground_state": ["The learned potential PET-MAD, first guess at the structure, which DFT may not use (12 atoms): 14 s on 4 vCPUs (AMD EPYC).", "Our DFT code, r²SCAN single point, 5 runs (12 atoms): from 15 s (196 k-points, light settings) to 33 s (500 k-points) on 4 vCPUs (AMD EPYC), summing to 1.9 min.", "Our DFT code, r²SCAN relaxation, 2 runs (12 atoms, 4 steps): 11 s (196 k-points) and 24 s (500 k-points) on 16 vCPUs (AMD EPYC).", "Our DFT code, r²SCAN single point with band energies (12 atoms, 242 k-points, bands at 98 k-points): 13 s on 16 vCPUs (AMD EPYC).", "Our DFT code, r²SCAN single point with density of states (12 atoms, 108 k-points, 864-point k-mesh for the density of states): 17 s on 16 vCPUs (AMD EPYC).", "Our DFT code, r²SCAN+SOC single point with density of states (12 atoms, 108 k-points, 864-point k-mesh for the density of states): 43 s on 16 vCPUs (AMD EPYC).", "Together these used 37 vCPU-minutes."]}}